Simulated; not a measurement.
{"formula": "TbCoO3", "space_group": "Pnma", "property": "orbital make-up of the electronic states", "method": {"name": "r²SCAN+U (U = 2.3 eV on Co), with Löwdin's projections of the states", "program": "our DFT code", "known_error": "In our tests on eleven compounds of Cr to Ni, VASP's U, which acts on other orbitals than our DFT code's, gave the d states 1 to 9 points more of the valence edge, in one made the lowest empty state another band's, and moved the d states' centre up by up to 0.4 eV and the anion's p down by up to 0.6 in the five where those were compared, while another choice of orbitals often changes a share by 10 to 60% of itself."}, "notes": ["Our DFT code projects the states on free atoms' orbitals, made orthogonal by Löwdin's method, and our own script averages over energy, so counts and shares are approximate.", "A shell's centre is the mean energy of the middle 80% of its filled states, over all its element's atoms, and its marks are the means around their 10% and 90% points. Its count includes its share of the bonds, so a formally empty shell has one too.", "What a shell has below the lowest energy that is counted, as in the 2s bands of N, O and F, is left out, so its count can be short.", "Energies are from the valence-band top, and states are counted down to −12 eV. A shell may have gaps between its marks, so its centre is a mean and needn't be a level. Weight in a distant band can pull a mark far out, and the centre too.", "The U lowers the filled states of the shell that it acts on and raises the empty ones, so these figures depend on its size.", "The shares of the highest filled and the lowest empty state are means over any states that are degenerate with them. Those within 0.3 eV can differ, since a flatter band nearby can outweigh that state.", "The rest of the states lies in shells that aren't named, such as most elements' outer s, or in no orbital, as between the atoms. Most metals' empty p shells aren't projected on, so their neighbours' counts and shares take in part of that weight.", "The d shell of Tb is wide enough to take in part of the neighbours' states, so its weight in the filled states can be too high.", "The remaining notes are on the crystal's structure and ground state.", "Tb is calculated as trivalent, with its 4f electrons held in the core, so their moment and levels are left out. Its PAW file is pslibrary's, regenerated with an added f projector that was set by agreement with VASP.", "Tb's filled 4f level can really lie above the anions' bands, and narrow the gap greatly.", "In a compound of low-spin Fe, Co or Ni without moments, the gap in r²SCAN+U can be too wide as well as too narrow."], "caution": "The crystal's structure or ground state is in some doubt; see the notes after the results.", "structure": {"cell": {"a": 5.398, "b": 7.393, "c": 5.161}, "sites": [["Tb", "4c", 0.0655, 0.25, 0.4832], ["Co", "4a", 0, 0, 0], ["O", "4c", 0.4773, 0.25, 0.5923], ["O", "8d", 0.202, 0.5472, 0.6979]], "relaxed_in": "r²SCAN+U (U = 2.3 eV on Co)", "starting_structure": "a measured one from the Crystallography Open Database"}, "values": {"filled_shells": {"Tb 5d": {"electrons_per_atom": 1.2, "centre_eV": -3.11, "lower_mark_eV": -5.2, "upper_mark_eV": -0.7}, "Co 3d": {"electrons_per_atom": 7.1, "centre_eV": -2.19, "lower_mark_eV": -4.6, "upper_mark_eV": -0.2}, "O 2p": {"electrons_per_atom": 4.9, "centre_eV": -2.6, "lower_mark_eV": -5.0, "upper_mark_eV": -0.4}}, "shares_within_0.3_eV_of_the_valence_band_top_percent": {"O 2p": 54, "Co 3d": 43, "Tb 5d": 2, "the rest": 2}, "shares_within_0.3_eV_of_the_conduction_band_bottom_percent": {"Co 3d": 79, "O 2p": 14, "Tb 5d": 1, "the rest": 6}, "shares_of_the_highest_filled_state_percent": {"O 2p": 56, "Co 3d": 42, "Tb 5d": 1, "the rest": 1}, "shares_of_the_lowest_empty_state_percent": {"Co 3d": 83, "O 2p": 9, "Tb 5d": 2, "the rest": 5}}, "ground_state": {"method": "r²SCAN+U", "program": "our DFT code", "energy_above_hull_meV_per_atom": 0, "magnetic_order_without_4f_moments": "none"}, "notes_on_the_results": {"notes": ["The remaining notes are on the crystal's structure and ground state.", "Learned potentials relaxed some other structures of this formula and put them higher, and DFT didn't calculate them, so one may still be lower."]}, "run_times": {"this_property": ["Our DFT code, r²SCAN+U single point with density of states (20 atoms, 100 k-points, 968-point k-mesh for the density of states): 40 s on 16 vCPUs (AMD EPYC)."]}}